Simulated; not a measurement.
{"formula": "C11H10O4", "space_group": "P-1", "property": "band gap", "method": {"name": "HSE06, without phonons or spin–orbit coupling, but for the values that name the coupling", "program": "dft", "known_error": ""}, "notes": ["HSE06's band edges were sought on its k-mesh, at points where the ground state's bands lie at or near their edges, and where its own levels pointed to a narrower gap. So a place that symmetry doesn't fix is usually taken from those bands, and is only rough.", "Coordinates of k are in the reciprocal axes of the conventional cell."], "structure": {"cell": {"a": 6.585, "b": 7.491, "c": 10.231, "alpha": 73.99, "beta": 84.14, "gamma": 74.09}, "sites": [["C", "2i", -0.0203, 0.2678, 0.456], ["C", "2i", 0.1772, 0.2676, 0.476], ["C", "2i", 0.2091, 0.1144, 0.9048], ["C", "2i", 0.2116, 0.1735, 0.1306], ["C", "2i", 0.2315, -0.0183, 0.8276], ["C", "2i", 0.2469, 0.0426, 0.0454], ["C", "2i", 0.2899, 0.7865, 0.8873], ["C", "2i", 0.2868, 0.1529, 0.6029], ["C", "2i", 0.3083, 0.844, 0.1043], ["C", "2i", 0.3299, 0.7164, 0.0262], ["C", "2i", 0.304, 0.3834, 0.3758], ["H", "2i", 0.0975, 0.643, 0.6373], ["H", "2i", 0.1087, 0.8173, 0.4694], ["H", "2i", 0.1216, 0.3697, 0.9175], ["H", "2i", 0.2434, 0.1077, 0.2395], ["H", "2i", 0.2108, 0.4701, 0.2875], ["H", "2i", 0.2984, 0.6886, 0.825], ["H", "2i", 0.3368, 0.7943, 0.2125], ["H", "2i", 0.3699, 0.5633, 0.0716], ["H", "2i", 0.3582, 0.4767, 0.4222], ["H", "2i", 0.4459, 0.2882, 0.343], ["O", "2i", 0.1474, 0.3017, 0.8443], ["O", "2i", 0.1458, 0.3493, 0.0876], ["O", "2i", 0.1676, 0.0491, 0.694], ["O", "2i", 0.4646, 0.1487, 0.6262]], "relaxed_in": "r²SCAN+rVV10", "starting_structure": "a measured one from the Crystallography Open Database"}, "values": {"band_gap_eV": 3.58, "gap_type": "indirect", "valence_top_at": "zone-boundary point k = (0, 0, 0.5)", "conduction_bottom_at": "zone-boundary point k = (0.5, 0, 0)", "least_direct_gap_eV": 3.66, "least_direct_gap_at": "near k = (0.19, 0.12, 0)", "band_gap_with_spin_orbit_eV": 3.58}, "ground_state": {"method": "r²SCAN+rVV10", "program": "dft", "energy_above_hull_meV_per_atom": 245, "band_gap_eV": 2.76, "magnetic_order": "none"}, "notes_on_the_results": {"notes": ["Spin–orbit coupling doesn't change the gap in r²SCAN on this structure, and so is taken not to change HSE06's.", "The remaining notes are on the crystal's structure and ground state.", "Its volume ends 6% smaller than in the measured structure from which it began. The calculation leaves out thermal and zero-point expansion."]}, "run_times": {"this_property": ["HSE06 single point with band energies (50 atoms, 24 k-points, bands at 5 k-points): 23 s on 32 vCPUs (Intel Xeon).", "r²SCAN single point, 2 runs (50 atoms): 6 s (24 k-points) and 21 s (90 k-points) on 16 vCPUs (Intel Xeon).", "r²SCAN single point with band energies, 2 runs (50 atoms, 24 k-points): 10 s (bands at 44 k-points) and 24 s (bands at 118 k-points) on 16 vCPUs (Intel Xeon).", "r²SCAN+SOC single point with band energies (50 atoms, 24 k-points, with a search for the band edges over many further k-points): 30 s on 16 vCPUs (Intel Xeon).", "Together these used 37 vCPU-minutes.", "Of these, the runs added for a study of the band edges with spin–orbit coupling (methods run: r²SCAN, r²SCAN+SOC) used 24 vCPU-minutes.", "A calculation may also rest on runs that weren't added for it."]}}